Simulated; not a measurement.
{"material": "Ge/Al₀.₉₃₇₅Ga₀.₀₆₂₅As on Ge(110)", "family": "junctions between semiconductors of different families", "design": {"substrate": "Ge", "face": "110", "first": "Ge", "second": "Al0.9375Ga0.0625As"}, "junction": "Ge/Al₀.₉₃₇₅Ga₀.₀₆₂₅As on Ge(110)", "substrate": "Ge", "face": "110", "method": "VASP. Each layer is strained to the substrate's lattice and relaxed in r²SCAN+rVV10. Its band edges are HSE06's, plus the shift that spin–orbit coupling gives the valence edge in r²SCAN. A superlattice of the two, relaxed in r²SCAN, lines them up. An alloy's conduction edge is the centre of its lowest unfolded valley. Its valence edge comes from the centre of its cell's three top levels, split again by the standard three-band formula, with its parents' calculated splitting under this strain and the cell's own strength of spin–orbit coupling.", "check_against_measurements": {"summary": "Against 14 measured junctions between families, the barrier for holes missed by 0.38 eV on average and by up to 0.75. Ten have germanium or its tin alloy as one side, six of them from one laboratory, and all ten steps came out too large in size. Only two join a III–V to a II–VI, and both came out about 0.2 eV too small. The other two, with silicon and copper chloride, came out 0.6 eV too small, and silicon-rich layers were left out of these rules after that was seen. Ten were measured on (001), where the offset depends on the interface's make-up, and all were calculated on (110). Barriers for electrons missed by 0.34 on average, their changes were no better than predicting none, and the gaps weren't scored.", "properties": {"barrier for holes": {"bar": "missed, with values 0.38 eV off on average against a bar of 0.34, though its error in a change is 0.17 where predicting no change has 0.49", "least_change_taken_as_resolved": "0.65 eV"}}, "failed": {"barrier for electrons": "an error in a change of 0.34 eV, against a bar of 0.17 and 0.33 for predicting no change"}}, "limits": "The atoms are at rest and the interfaces abrupt. Each layer is taken as coherent and uniform, whether or not it could be grown so. This method's gaps are mostly too small, by up to about 0.3 eV in cubic III–V compounds, 0.5 in cubic II–VI ones and 0.9 in ZnO, so it can close a narrow gap that is really open. Real interfaces between families mix and dope each other, which is left out. Against the centre of the top levels in cells of 256 atoms, in r²SCAN without spin–orbit coupling, an alloy's valence edge was mostly within 0.04 eV, but up to 0.12 too low in alloys of very unlike anions, whose highest, partly localised level lay up to 0.18 above it. The small cell also mixes the valleys, so the conduction edge can lie 0.3 eV above the cell's lowest level, and is then uncertain by about 0.1.", "definition": "A barrier is the step in energy that a carrier meets in passing from the first layer into the second, as the mean of the superlattice's two interfaces. For electrons it is the second layer's conduction edge less the first's, and for holes the first layer's valence edge less the second's.", "barriers_eV": {"HSE06": {"electrons": 0.042, "holes": 1.202}, "HSE06 with spin–orbit coupling": {"electrons": 0.042, "holes": 1.205}}, "alignment_as_calculated": "of type I, with both carriers in the first layer, though its smaller barrier is near enough to zero for the method's error to change the type", "first_layer": {"material": "Ge", "cell": "four atoms", "unstrained_a_by_Vegards_law_A": 5.65, "mean_strain_in_plane_percent": 0.0, "strain_along_growth_axis_percent": -0.0, "mean_tensile_stress_in_plane_GPa": -0.1, "mean_bond_lengths_A": {"Ge–Ge": 2.447}, "band_gap_eV": {"HSE06": 0.812, "HSE06 with spin–orbit coupling": 0.716}, "HSE06_valleys_above_conduction_edge_eV": {"L": [-0.0, -0.0, 0.0, 0.0], "Γ": [0.09], "Δ": [0.24, 0.24, 0.24], "X": [0.44, 0.44, 0.44]}, "r2SCAN_splitting_of_top_two_valence_bands_eV": 0.0, "structure_before_relaxing": {"cell_A": [[3.995, 0.0, 0.0], [0.0, 5.65, 0.0], [0.0, 0.0, 3.995]], "symbols": ["Ge", "Ge", "Ge", "Ge"], "positions_A": [[0.0, 0.0, 0.999], [0.0, 1.412, 2.996], [1.998, 2.825, 2.996], [1.998, 4.238, 0.999]]}, "structure_after_relaxing": {"cell_A": [[3.995, 0.0, 0.0], [0.0, 5.65, 0.0], [0.0, 0.0, 3.995]], "symbols": ["Ge", "Ge", "Ge", "Ge"], "positions_A": [[0.0, 0.0, 0.999], [0.0, 1.412, 2.996], [1.998, 2.825, 2.996], [1.998, 4.238, 0.999]]}}, "second_layer": {"material": "Al0.9375Ga0.0625As", "cell": "one special quasirandom structure of 32 atoms", "unstrained_a_by_Vegards_law_A": 5.665, "mean_strain_in_plane_percent": -0.26, "strain_along_growth_axis_percent": 0.18, "mean_tensile_stress_in_plane_GPa": -0.4, "mean_bond_lengths_A": {"Al–As": 2.45, "Ga–As": 2.453}, "band_gap_eV": {"HSE06": 2.056, "HSE06 with spin–orbit coupling": 1.963}, "HSE06_valleys_above_conduction_edge_eV": {"X": [0.01, 0.01, 0.0], "Δ": [0.15, 0.15, 0.13], "L": [0.78, 0.78, 0.74, 0.74], "Γ": [0.75]}, "splitting_of_top_two_valence_bands_from_its_parents_under_this_strain_eV": 0.023, "small_cells_own_highest_level_above_the_valence_edge_eV": -0.002, "structure_before_relaxing": {"cell_A": [[7.99, 0.0, 0.0], [0.0, 11.3, 0.0], [0.0, 0.0, 8.024]], "symbols": ["Al", "As", "Al", "As", "Al", "As", "Al", "As", "Al", "As", "Al", "As", "Al", "As", "Al", "As", "Al", "As", "Al", "As", "Al", "As", "Al", "As", "Al", "As", "Al", "As", "Al", "As", "Ga", "As"], "positions_A": [[0.0, 0.0, 1.003], [0.0, 1.412, 3.009], [1.998, 2.825, 3.009], [1.998, 4.238, 1.003], [0.0, 0.0, 5.015], [0.0, 1.412, 7.021], [1.998, 2.825, 7.021], [1.998, 4.238, 5.015], [0.0, 5.65, 1.003], [0.0, 7.062, 3.009], [1.998, 8.475, 3.009], [1.998, 9.888, 1.003], [0.0, 5.65, 5.015], [0.0, 7.062, 7.021], [1.998, 8.475, 7.021], [1.998, 9.888, 5.015], [3.995, 0.0, 1.003], [3.995, 1.412, 3.009], [5.993, 2.825, 3.009], [5.993, 4.238, 1.003], [3.995, 0.0, 5.015], [3.995, 1.412, 7.021], [5.993, 2.825, 7.021], [5.993, 4.238, 5.015], [3.995, 5.65, 1.003], [3.995, 7.062, 3.009], [5.993, 8.475, 3.009], [5.993, 9.888, 1.003], [3.995, 5.65, 5.015], [3.995, 7.062, 7.021], [5.993, 8.475, 7.021], [5.993, 9.888, 5.015]]}, "structure_after_relaxing": {"cell_A": [[7.99, 0.0, 0.0], [0.0, 11.3, 0.0], [0.0, 0.0, 8.026]], "symbols": ["Al", "As", "Al", "As", "Al", "As", "Al", "As", "Al", "As", "Al", "As", "Al", "As", "Al", "As", "Al", "As", "Al", "As", "Al", "As", "Al", "As", "Al", "As", "Al", "As", "Al", "As", "Ga", "As"], "positions_A": [[0.001, 0.001, 1.002], [-0.001, 1.41, 3.01], [1.998, 2.826, 3.01], [1.998, 4.237, 1.002], [0.001, 0.001, 5.018], [-0.0, 1.412, 7.023], [1.998, 2.826, 7.023], [1.998, 4.237, 5.017], [-0.002, 5.652, 1.004], [0.0, 7.061, 3.01], [1.998, 8.476, 3.01], [1.998, 9.886, 1.004], [-0.002, 5.652, 5.016], [0.003, 7.06, 7.023], [1.998, 8.48, 7.023], [1.998, 9.886, 5.016], [3.994, 0.001, 1.002], [3.996, 1.41, 3.01], [5.993, 2.827, 3.01], [5.993, 4.236, 1.003], [3.994, 0.001, 5.018], [3.995, 1.412, 7.023], [5.993, 2.826, 7.023], [5.993, 4.236, 5.016], [3.997, 5.652, 1.004], [3.995, 7.061, 3.01], [5.993, 8.474, 3.01], [5.993, 9.887, 1.006], [3.997, 5.652, 5.016], [3.992, 7.06, 7.023], [5.993, 8.476, 7.023], [5.993, 9.887, 5.014]]}}, "superlattice_before_relaxing": {"cell_A": [[7.99, 0.0, 0.0], [0.0, 11.3, 0.0], [0.0, 0.0, 32.033]], "symbols": ["Ge", "Ge", "Ge", "Ge", "Ge", "Ge", "Ge", "Ge", "Ge", "Ge", "Ge", "Ge", "Ge", "Ge", "Ge", "Ge", "Ge", "Ge", "Ge", "Ge", "Ge", "Ge", "Ge", "Ge", "Ge", "Ge", "Ge", "Ge", "Ge", "Ge", "Ge", "Ge", "Ge", "Ge", "Ge", "Ge", "Ge", "Ge", "Ge", "Ge", "Ge", "Ge", "Ge", "Ge", "Ge", "Ge", "Ge", "Ge", "Ge", "Ge", "Ge", "Ge", "Ge", "Ge", "Ge", "Ge", "Ge", "Ge", "Ge", "Ge", "Ge", "Ge", "Ge", "Ge", "Al", "As", "Al", "As", "Al", "As", "Al", "As", "Al", "As", "Al", "As", "Al", "As", "Al", "As", "Al", "As", "Al", "As", "Al", "As", "Al", "As", "Al", "As", "Al", "As", "Al", "As", "Ga", "As", "Al", "As", "Al", "As", "Al", "As", "Al", "As", "Al", "As", "Al", "As", "Al", "As", "Al", "As", "Al", "As", "Al", "As", "Al", "As", "Al", "As", "Al", "As", "Al", "As", "Al", "As", "Ga", "As"], "positions_A": [[7.99, 0.0, 0.999], [7.99, 1.412, 2.996], [1.998, 2.825, 2.996], [1.998, 4.238, 0.999], [7.99, 0.0, 4.994], [7.99, 1.412, 6.992], [1.998, 2.825, 6.992], [1.998, 4.238, 4.994], [7.99, 0.0, 8.989], [7.99, 1.412, 10.987], [1.998, 2.825, 10.987], [1.998, 4.238, 8.989], [7.99, 0.0, 12.984], [7.99, 1.412, 14.982], [1.998, 2.825, 14.982], [1.998, 4.238, 12.984], [7.99, 5.65, 0.999], [7.99, 7.062, 2.996], [1.998, 8.475, 2.996], [1.998, 9.888, 0.999], [7.99, 5.65, 4.994], [7.99, 7.062, 6.992], [1.998, 8.475, 6.992], [1.998, 9.888, 4.994], [7.99, 5.65, 8.989], [7.99, 7.062, 10.987], [1.998, 8.475, 10.987], [1.998, 9.888, 8.989], [7.99, 5.65, 12.984], [7.99, 7.062, 14.982], [1.998, 8.475, 14.982], [1.998, 9.888, 12.984], [3.995, 0.0, 0.999], [3.995, 1.412, 2.996], [5.993, 2.825, 2.996], [5.993, 4.238, 0.999], [3.995, 0.0, 4.994], [3.995, 1.412, 6.992], [5.993, 2.825, 6.992], [5.993, 4.238, 4.994], [3.995, 0.0, 8.989], [3.995, 1.412, 10.987], [5.993, 2.825, 10.987], [5.993, 4.238, 8.989], [3.995, 0.0, 12.984], [3.995, 1.412, 14.982], [5.993, 2.825, 14.982], [5.993, 4.238, 12.984], [3.995, 5.65, 0.999], [3.995, 7.062, 2.996], [5.993, 8.475, 2.996], [5.993, 9.888, 0.999], [3.995, 5.65, 4.994], [3.995, 7.062, 6.992], [5.993, 8.475, 6.992], [5.993, 9.888, 4.994], [3.995, 5.65, 8.989], [3.995, 7.062, 10.987], [5.993, 8.475, 10.987], [5.993, 9.888, 8.989], [3.995, 5.65, 12.984], [3.995, 7.062, 14.982], [5.993, 8.475, 14.982], [5.993, 9.888, 12.984], [0.001, 0.001, 16.982], [7.989, 1.41, 18.99], [1.998, 2.826, 18.99], [1.998, 4.237, 16.983], [0.001, 0.001, 20.999], [7.99, 1.412, 23.003], [1.998, 2.826, 23.003], [1.998, 4.237, 20.998], [7.989, 5.652, 16.985], [0.0, 7.061, 18.99], [1.998, 8.476, 18.99], [1.998, 9.886, 16.984], [7.989, 5.652, 20.996], [0.003, 7.06, 23.003], [1.998, 8.48, 23.003], [1.998, 9.886, 20.997], [3.994, 0.001, 16.982], [3.996, 1.41, 18.99], [5.993, 2.827, 18.99], [5.993, 4.236, 16.984], [3.994, 0.001, 20.999], [3.995, 1.412, 23.003], [5.993, 2.826, 23.003], [5.993, 4.236, 20.997], [3.997, 5.652, 16.985], [3.995, 7.061, 18.99], [5.993, 8.474, 18.99], [5.993, 9.887, 16.986], [3.997, 5.652, 20.996], [3.992, 7.06, 23.003], [5.993, 8.476, 23.003], [5.993, 9.887, 20.994], [0.001, 0.001, 25.008], [7.989, 1.41, 27.017], [1.998, 2.826, 27.017], [1.998, 4.237, 25.009], [0.001, 0.001, 29.025], [7.99, 1.412, 31.03], [1.998, 2.826, 31.03], [1.998, 4.237, 29.024], [7.989, 5.652, 25.011], [0.0, 7.061, 27.017], [1.998, 8.476, 27.017], [1.998, 9.886, 25.01], [7.989, 5.652, 29.022], [0.003, 7.06, 31.03], [1.998, 8.48, 31.03], [1.998, 9.886, 29.023], [3.994, 0.001, 25.008], [3.996, 1.41, 27.017], [5.993, 2.827, 27.017], [5.993, 4.236, 25.01], [3.994, 0.001, 29.025], [3.995, 1.412, 31.03], [5.993, 2.826, 31.03], [5.993, 4.236, 29.023], [3.997, 5.652, 25.011], [3.995, 7.061, 27.017], [5.993, 8.474, 27.017], [5.993, 9.887, 25.012], [3.997, 5.652, 29.022], [3.992, 7.06, 31.03], [5.993, 8.476, 31.03], [5.993, 9.887, 29.021]]}, "superlattice_after_relaxing": {"cell_A": [[7.99, 0.0, 0.0], [0.0, 11.3, 0.0], [0.0, 0.0, 32.033]], "symbols": ["Ge", "Ge", "Ge", "Ge", "Ge", "Ge", "Ge", "Ge", "Ge", "Ge", "Ge", "Ge", "Ge", "Ge", "Ge", "Ge", "Ge", "Ge", "Ge", "Ge", "Ge", "Ge", "Ge", "Ge", "Ge", "Ge", "Ge", "Ge", "Ge", "Ge", "Ge", "Ge", "Ge", "Ge", "Ge", "Ge", "Ge", "Ge", "Ge", "Ge", "Ge", "Ge", "Ge", "Ge", "Ge", "Ge", "Ge", "Ge", "Ge", "Ge", "Ge", "Ge", "Ge", "Ge", "Ge", "Ge", "Ge", "Ge", "Ge", "Ge", "Ge", "Ge", "Ge", "Ge", "Al", "As", "Al", "As", "Al", "As", "Al", "As", "Al", "As", "Al", "As", "Al", "As", "Al", "As", "Al", "As", "Al", "As", "Al", "As", "Al", "As", "Al", "As", "Al", "As", "Al", "As", "Ga", "As", "Al", "As", "Al", "As", "Al", "As", "Al", "As", "Al", "As", "Al", "As", "Al", "As", "Al", "As", "Al", "As", "Al", "As", "Al", "As", "Al", "As", "Al", "As", "Al", "As", "Al", "As", "Ga", "As"], "positions_A": [[7.995, 0.023, 1.036], [7.989, 1.512, 2.985], [1.998, 2.926, 2.995], [1.998, 4.264, 0.952], [7.99, 0.087, 4.981], [7.99, 1.497, 6.984], [1.998, 2.911, 6.999], [1.998, 4.321, 5.0], [7.99, 0.086, 8.983], [7.99, 1.498, 10.98], [1.998, 2.911, 11.0], [1.998, 4.322, 8.998], [7.99, 0.1, 12.982], [7.99, 1.436, 15.025], [1.998, 2.846, 14.94], [1.998, 4.337, 12.996], [7.99, 5.674, 1.036], [7.993, 7.16, 2.984], [1.998, 8.577, 2.999], [1.998, 9.909, 0.954], [7.991, 5.736, 4.981], [7.991, 7.146, 6.983], [1.998, 8.561, 6.999], [1.998, 9.973, 5.002], [7.99, 5.736, 8.983], [7.99, 7.148, 10.98], [1.998, 8.561, 11.0], [1.998, 9.972, 8.999], [7.99, 5.75, 12.982], [7.99, 7.086, 15.025], [1.998, 8.495, 14.94], [1.998, 9.987, 12.996], [3.991, 0.023, 1.036], [3.997, 1.512, 2.985], [5.993, 2.927, 2.997], [5.993, 4.263, 0.954], [3.995, 0.087, 4.981], [3.995, 1.497, 6.984], [5.993, 2.911, 6.999], [5.993, 4.323, 5.001], [3.995, 0.086, 8.983], [3.995, 1.498, 10.98], [5.993, 2.911, 11.0], [5.993, 4.322, 8.999], [3.995, 0.1, 12.982], [3.995, 1.436, 15.025], [5.993, 2.846, 14.94], [5.993, 4.337, 12.996], [3.996, 5.674, 1.036], [3.993, 7.16, 2.984], [5.993, 8.569, 3.0], [5.993, 9.918, 0.966], [3.995, 5.736, 4.981], [3.995, 7.146, 6.983], [5.993, 8.56, 6.998], [5.993, 9.973, 5.0], [3.995, 5.736, 8.983], [3.995, 7.148, 10.98], [5.993, 8.561, 11.0], [5.993, 9.972, 8.998], [3.995, 5.75, 12.982], [3.995, 7.086, 15.025], [5.993, 8.496, 14.94], [5.993, 9.987, 12.995], [0.0, -0.042, 16.991], [7.99, 1.326, 19.023], [1.998, 2.735, 19.001], [1.998, 4.18, 17.013], [0.001, -0.08, 21.019], [7.99, 1.334, 23.014], [1.998, 2.748, 23.0], [1.998, 4.159, 20.997], [7.99, 5.607, 16.991], [0.0, 6.977, 19.022], [1.998, 8.385, 19.001], [1.998, 9.831, 17.013], [7.989, 5.57, 21.016], [0.003, 6.982, 23.014], [1.998, 8.401, 23.0], [1.998, 9.808, 20.996], [3.995, -0.042, 16.991], [3.996, 1.326, 19.023], [5.993, 2.734, 19.0], [5.993, 4.18, 17.012], [3.994, -0.08, 21.019], [3.995, 1.334, 23.014], [5.993, 2.747, 22.999], [5.993, 4.157, 20.996], [3.995, 5.607, 16.991], [3.995, 6.977, 19.022], [5.993, 8.384, 19.001], [5.993, 9.831, 17.013], [3.997, 5.57, 21.016], [3.992, 6.982, 23.014], [5.993, 8.398, 23.0], [5.993, 9.81, 20.994], [0.0, -0.079, 25.011], [7.99, 1.332, 27.015], [1.998, 2.746, 26.995], [1.998, 4.16, 24.997], [-0.002, -0.093, 29.011], [7.991, 1.357, 30.997], [1.998, 2.785, 31.019], [1.998, 4.155, 28.99], [7.989, 5.573, 25.014], [-0.0, 6.982, 27.016], [1.998, 8.394, 26.995], [1.998, 9.809, 24.999], [7.987, 5.562, 29.014], [-0.004, 7.01, 31.001], [1.998, 8.433, 31.02], [1.998, 9.802, 28.99], [3.995, -0.079, 25.011], [3.996, 1.332, 27.015], [5.993, 2.744, 26.995], [5.993, 4.158, 24.998], [3.997, -0.093, 29.011], [3.995, 1.357, 30.997], [5.993, 2.784, 31.021], [5.993, 4.151, 28.989], [3.997, 5.573, 25.014], [3.995, 6.982, 27.016], [5.993, 8.393, 27.0], [5.993, 9.809, 25.003], [3.998, 5.562, 29.014], [3.999, 7.01, 31.001], [5.993, 8.454, 31.053], [5.993, 9.8, 28.994]]}, "run_times": ["r²SCAN+rVV10 relaxation of a strained layer in VASP, 2 runs (4 to 32 atoms): 65 to 416 s each on 16 vCPUs (Intel Xeon).", "r²SCAN and HSE06 levels of a strained layer in VASP, 2 runs (4 to 32 atoms): 246 to 464 s each on 16 vCPUs (Intel Xeon).", "r²SCAN levels of a strained layer, without and with spin–orbit coupling, in VASP, 2 runs (4 to 32 atoms): 62 to 272 s each on 16 vCPUs (Intel Xeon).", "r²SCAN relaxation of the superlattice in VASP (128 atoms): 841 s on 60 vCPUs (AMD EPYC)."]}